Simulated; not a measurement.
{"formula": "Ba2Ir3SbO12", "space_group": "C2", "property": "relaxed structure and formation energy", "method": {"name": "r²SCAN", "program": "Our DFT code, and our DFT code for spin–orbit coupling, in r²SCAN's locally collinear form", "known_error": "On oxides and halides in our tests, it missed measured formation enthalpies by 0.07 eV per atom and volumes by 1% on average. Its competing phases and elements may have used any of our builds. Put on one zero, their energies agreed within 0.13 meV per atom in nine of ten, but about one magnetic run in fifty ended in another state."}, "notes": ["A learned potential took the relaxation's first steps, and DFT finished it. No distortion of lower symmetry was looked for, except any that an order of spins or orbitals brings, so the crystal may be unstable against one.", "The values with spin–orbit coupling rest on a further run, with no atom moved and the spins started along c. All the others leave it out. In our tests on six compounds, our DFT code and VASP differed by 0.01 eV per atom on average in the coupling's effect on the formation energy.", "The hull is built from a list of measured and predicted phases of these elements, in the same method. Most of those were relaxed by a learned potential and then loosely by DFT, which in a few left the potential's cell as it was.", "In our tests the cohesive energies of 22 transition metals missed by 0.4 eV per atom on average, and a compound carries its elements' errors in proportion.", "A label such as Ir1 counts that element's sites, in the structure's order.", "The formation energy is relative to bcc Ba, fcc Ir, rhombohedral Sb and O₂ molecules.", "Our list of phases has no other structure of this formula, so none was compared.", "A non-collinear magnetic order, of which none was calculated, may be lower.", "Its gap is called direct or indirect in the zone of the magnetic cell, which is twice as large as the crystal's primitive cell and folds its bands.", "Its two gaps alone don't show whether spin–orbit coupling has inverted the bands.", "With spin–orbit coupling a gap in r²SCAN is usually too narrow, unless the bands are inverted, so it needn't be nearer the real one than the gap without.", "The magnetic orders were compared without spin–orbit coupling, which is strong on Ir, and can change which is lowest.", "r²SCAN can choose the wrong magnetic order, or give one to a crystal that really has none."], "caution": "Some of these results are doubtful; see the notes after them.", "values": {"formation_energy_eV_per_atom": -1.519, "energy_above_hull_meV_per_atom": 72, "cohesive_energy_eV_per_atom": 4.97, "band_gap_eV": 0.17, "gap_is_direct": false, "least_direct_gap_eV": 0.21, "density_g_per_cm3": 7.59, "volume_Å3_per_atom": 14.16, "magnetic_order": "antiferromagnetic", "kind_of_order_is_decided_in_this_method": true, "net_moment_μB_per_formula_unit": 0.0, "formation_energy_with_spin_orbit_eV_per_atom": -1.537, "band_gap_with_spin_orbit_eV": 0.07, "dimensions_of_bonding": 3, "is_polar": true, "nearest_neighbours_Å": {"Ir–O": 1.9, "Sb–O": 1.96, "Ba–O": 2.71}, "neighbours": {"Ba": "10 O at 2.71 to 3.39 Å [4 more O at 3.65 to 3.70 Å]", "Ir1 and Ir2": "6 O at 1.90 to 1.97 Å [IrO₆ octahedron, angles 79 to 100°]", "Sb": "6 O (2 at 1.96, 2 at 1.99 and 2 at 2.00 Å) [SbO₆ octahedron, angles 80 to 101°]", "O1 and O5": "1 Ir at 1.97 Å, 1 Sb at 1.96 to 2.00 Å (Ir–O–Sb 129 to 130°) and 2 Ba at 3.02 to 3.39 Å", "O2": "2 Ir at 1.90 and 1.92 Å (133° apart) and 1 Ba at 3.32 Å", "O3": "2 Ir at 1.94 and 1.95 Å (133° apart) and 2 Ba at 2.71 and 3.17 Å", "O4": "1 Ir at 1.97 Å, 1 Sb at 1.99 Å (Ir–O–Sb 131°) and 2 Ba at 2.73 and 3.20 Å", "O6": "2 Ir at 1.92 Å (134° apart) and 1 Ba at 2.93 Å"}, "shortest_distances_of_other_pairs_Å": {"Ir–Ir": 3.5, "Ir–Sb": 3.55, "Ba–Ir": 3.78, "Ba–Sb": 3.8}, "lowest_mixture_of_other_formulas": [{"formula": "Ba4Ir6O19", "space_group": "I23", "share_of_atoms": 0.453, "formation_energy_eV_per_atom": -1.574, "structure_is_by_analogy": true}, {"formula": "Ba2Ir7O18", "space_group": "P-1", "share_of_atoms": 0.281, "formation_energy_eV_per_atom": -1.274, "structure_is_by_analogy": true}, {"formula": "BaSb2O6", "space_group": "P-31m", "share_of_atoms": 0.25, "formation_energy_eV_per_atom": -2.075, "structure_is_from": "the Materials Project"}, {"formula": "O2", "space_group": "C2/m", "share_of_atoms": 0.016, "formation_energy_eV_per_atom": -0.028, "structure_is_from": "the Materials Project"}], "energy_above_that_mixture_meV_per_atom": 72}, "structure": {"cell": {"a": 12.219, "b": 7.078, "c": 7.194, "beta": 125.01}, "sites": [["Ba", "4c", 0.1151, 0, 0.3612], ["Ir", "2a", 0, 0.4411, 0], ["Ir", "4c", 0.2482, 0.6871, 0.9985], ["Sb", "2b", 0, 0.4426, 0.5], ["O", "4c", 0.0837, 0.4238, 0.3291], ["O", "4c", 0.1171, 0.6477, 0.0585], ["O", "4c", 0.1181, 0.229, 0.0616], ["O", "4c", 0.1224, 0.2279, 0.6736], ["O", "4c", 0.1312, 0.6448, 0.6685], ["O", "4c", 0.1746, 0.9381, 0.9226]], "relaxed_in": "r²SCAN", "before_relaxation": {"source": "a calculated one from the Alexandria database", "space_group": "R-3m", "cell": {"a": 7.132, "c": 17.847}, "sites": [["Ba", "6c", 0, 0, 0.3774], ["Ir", "9d", 0.5, 0, 0.5], ["Sb", "3a", 0, 0, 0], ["O", "18h", 0.1371, 0.8629, 0.1867], ["O", "18h", 0.1425, 0.8575, 0.9444]]}}, "notes_on_the_results": {"notes": ["The crystal's relaxation began in space group R-3m with 18 atoms in the primitive cell, and didn't keep that symmetry.", "Through its 10 O, Ba shares faces with 2 Ir and 1 Sb, edges with 4 Ba, 1 Ir and 1 Sb, and corners with 6 Ir and 1 Sb. Through its 6 O, Ir1 shares faces with 2 Ba, and corners with 4 Ba, 4 Ir (Ir–O–Ir 133°) and 2 Sb. Through its 6 O, Ir2 shares a face with 1 Ba, an edge with 1 Ba, and corners with 4 Ba, 4 Ir (Ir–O–Ir 133 to 134°) and 2 Sb. Through its 6 O, Sb shares faces with 2 Ba, edges with 2 Ba, and corners with 2 Ba and 6 Ir.", "Without a U, the gap in r²SCAN of a compound with moments on an open d shell can be several times too narrow.", "By the formula's charges, its Ir has four 5d electrons, and in an octahedron spin–orbit coupling usually leaves such an ion with no moment (J = 0). So the real crystal may well have no moments on Ir, and no order of them. In our tests K₂OsBr₆ and Ba₂YIrO₆ kept their moments even with the coupling, though both are really non-magnetic (Warzanowski et al., doi:10.1103/PhysRevB.108.125120, 2023; and Hammerath et al., arXiv:1707.06027, 2017).", "The two runs' gaps are 0.07 eV with the coupling and 0.19 eV without it. The gap with the coupling is given as it stands, so its difference from the ground state's own gap includes the change of PAW data. The spins' common axis was held where it started, and another may be lower in energy.", "With spin–orbit coupling, Ir's spin density can point many ways within each atom, and r²SCAN has no unique form for that. The run with it takes the locally collinear form, which follows the spin's direction at each point. The gap and Ir's spin can depend strongly on that choice, and on the code. The projected form, which is our DFT code's default and takes only the spin along one axis, tends to give narrower gaps, and the multicollinear form wider ones. None is known to be the most accurate. We haven't tested this form's energies or densities of states against another code."]}, "run_times": {"relaxation_and_ground_state": ["The learned potential PET-MAD, first guess at the structure, which DFT may not use (18 atoms): 13 s on 4 vCPUs (AMD EPYC).", "Our DFT code, r²SCAN single point, 5 runs (18 atoms): from 11 s (5×5×5 k-mesh, light settings) to 47 s (50 k-points, spin-polarised) on 4 vCPUs, summing to 97 s.", "Our DFT code, r²SCAN single point, 12 runs (spin-polarised): from 10 s (18 atoms, 5×5×5 k-mesh, light settings) to 3.1 min (36 atoms, 192 k-points) on 16 vCPUs, summing to 8.6 min.", "Our DFT code, r²SCAN relaxation, 4 runs (spin-polarised): from 15 s (18 atoms, 196 k-points, 6 steps) to 5.8 min (36 atoms, 81 k-points, 8 steps) on 16 vCPUs (AMD EPYC), summing to 7.5 min.", "Our DFT code, r²SCAN single point (36 atoms, 64 k-points, spin-polarised, light settings): 5.2 min on 16 vCPUs (AMD EPYC).", "Our DFT code, r²SCAN single point with band energies, 2 runs (36 atoms, 81 k-points, spin-polarised): 56 s (bands at 20 k-points) and 3.7 min (bands at 99 k-points) on 16 vCPUs.", "Our DFT code, r²SCAN single point with band energies (36 atoms, 24 k-points, bands at 12 k-points, spin-polarised): 17 s on 16 vCPUs (Intel Xeon).", "Our DFT code, r²SCAN+SOC single point with band energies (36 atoms, 24 k-points, bands at 12 k-points, with a search for the band edges over many further k-points): 4.2 min on 16 vCPUs (Intel Xeon).", "Together these used 8.2 vCPU-hours."]}}